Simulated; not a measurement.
{"formula": "CaCu3Mn2Ru2O12", "space_group": "C2/m", "property": "Bader charges", "method": {"name": "r²SCAN+U (U = 3 eV on Cu and 1.7 eV on Mn), with Bader's analysis of the density", "program": "our DFT code", "known_error": "In our tests on over 100 crystals, our DFT code's and VASP's mean charges of an element differed by 0.01 e in the median, and by about 0.3 e at most, in perchlorates, where our DFT code's match a calculation with all the electrons."}, "notes": ["Sites are numbered by element in the order of the structure's list, and are given only where an element's atoms differ by 0.05 e or more.", "A Bader charge is not an oxidation state: in a salt it's usually smaller, and in an alloy it also counts how the atoms share the space.", "Our own script averages the atoms' charges, and gives any maximum of the density on a bond between two like atoms of a non-metal or metalloid to those atoms.", "Electrons between the atoms, as in an electride, count as an atom's unless the density has a maximum there.", "The remaining notes are on the crystal's structure and ground state.", "r²SCAN+U can choose the wrong magnetic order, or give one to a crystal that really has none."], "caution": "The crystal's structure or ground state is in some doubt; see the notes after the results.", "values": {"mean_charges_e": {"Ca": 1.62, "Cu": 1.22, "Mn": 1.9, "Ru": 2.02, "O": -1.09}, "charges_of_unlike_sites_e": {"O1": -1.16, "O2": -1.05, "O3": -1.09, "O4": -1.09}, "mean_basin_volumes_Å3": {"Ca": 10.9, "Cu": 9.4, "Mn": 7.3, "Ru": 9.8, "O": 10.6}}, "structure": {"cell": {"a": 10.422, "b": 7.352, "c": 7.341, "beta": 134.32}, "sites": [["Ca", "2a", 0, 0, 0], ["Cu", "2b", 0, 0.5, 0], ["Cu", "2c", 0, 0, 0.5], ["Cu", "2d", 0, 0.5, 0.5], ["Mn", "4f", 0.25, 0.25, 0.5], ["Ru", "4e", 0.25, 0.25, 0], ["O", "4i", 0.1789, 0, 0.4844], ["O", "4i", 0.1714, 0, 0.8697], ["O", "8j", 0.0059, 0.3066, 0.829], ["O", "8j", 0.1958, 0.3236, 0.6966]], "relaxed_in": "r²SCAN+U (U = 3 eV on Cu and 1.7 eV on Mn)", "starting_structure": "a calculated one from the Materials Project"}, "ground_state": {"method": "r²SCAN+U", "program": "our DFT code", "energy_above_hull_meV_per_atom": 16, "magnetic_order": "ferrimagnetic"}, "notes_on_the_results": {"notes": ["The remaining notes are on the crystal's structure and ground state.", "The crystal comes out as a metal with its U, which suits insulators: a U favours moments, and an order of charges or orbitals that would open a gap can be missed.", "The ground state leaves out spin–orbit coupling, which is strong on Ru, and can change or remove the moments, and with them the order and any gap."]}, "run_times": {"this_property": ["Our DFT code, r²SCAN+U single point with Bader charges (20 atoms, 500 k-points, spin-polarised): 1.7 min on 16 vCPUs (AMD EPYC)."]}}